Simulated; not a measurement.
{"material": "Ca2Pd3Ge", "structure_type": "space group R-3m", "space_group": "R-3m (166)", "method": "Plane-wave PAW DFT, on a perfect, fully ordered crystal. r²SCAN, PBEsol and RPBE each relaxed it at 0 K within its space group, and searched its primitive cell for a lower electronic or magnetic state. Each keeps its own lattice. The main method is r²SCAN, whose lattice and moments any further method takes, with no such search. Spin–orbit coupling is left out unless it's named. The linearised Boltzmann equation was solved with harmonic phonons and their couplings from density-functional perturbation theory. It leaves out thermal expansion, anharmonicity, defects, and scattering by other electrons or by spins. A mean resistivity is that of the mean conductivity. A mean free path is the Fermi surface's ρλ over the resistivity, unless it's weighted by the current.", "lab_check": "This method missed its lab check. At room temperature the main method differed from the measured phonon-limited resistivities of 10 compounds by a factor of 1.6 on average (7 too low). Studies of one compound can differ by 70%. It differed from 16 less certain values, most of which include defects' resistance, by a factor of 1.9 on average (15 too low).", "conventional_cell_by_method": {"r²SCAN": {"a_A": 5.6154, "c_A": 12.3122}, "PBEsol": {"a_A": 5.5655, "c_A": 12.2344}, "RPBE": {"a_A": 5.7322, "c_A": 12.5503}}, "primitive_cell_in_r²SCAN": {"vectors_A": [[2.8077, 1.621, 4.1041], [-2.8077, 1.621, 4.1041], [0.0, -3.242, 4.1041]], "fractional_sites": [["Ca", 0.3717, 0.3717, 0.3717], ["Ca", 0.6283, 0.6283, 0.6283], ["Pd", 0.0, 0.0, 0.5], ["Pd", 0.5, 0.0, 0.0], ["Pd", 0.0, 0.5, 0.0], ["Ge", 0.0, 0.0, 0.0]]}, "by_method": {"r²SCAN": {"resistivity_uohm_cm": {"295 K": {"along a": 17.5, "along c": 8.74, "mean": 13.1}, "373 K": {"along a": 22.4, "along c": 11.2, "mean": 16.8}, "673 K": {"along a": 41.1, "along c": 21.0, "mean": 31.2}}, "at_295_K": {"mean_free_path_nm": {"along a": 15.6, "along c": 15.7}, "current_weighted_mean_free_path_nm": {"along a": 17.0, "along c": 16.9}}, "on_the_0_K_Fermi_surface": {"electron_phonon_coupling": 0.193, "transport_coupling": {"along a": 0.189, "along c": 0.214}, "log_mean_phonon_meV": 13.4, "squared_plasma_energy_eV2": {"along a": 12.1, "along c": 27.7}}}, "PBEsol": {"resistivity_uohm_cm": {"295 K": {"along a": 17.7, "along c": 7.84, "mean": 12.5}, "373 K": {"along a": 22.7, "along c": 10.1, "mean": 16.0}, "673 K": {"along a": 41.8, "along c": 19.1, "mean": 29.9}}, "at_295_K": {"mean_free_path_nm": {"along a": 14.8, "along c": 15.5}, "current_weighted_mean_free_path_nm": {"along a": 16.3, "along c": 16.5}}, "on_the_0_K_Fermi_surface": {"electron_phonon_coupling": 0.193, "transport_coupling": {"along a": 0.188, "along c": 0.208}, "log_mean_phonon_meV": 13.9, "squared_plasma_energy_eV2": {"along a": 11.9, "along c": 30.1}}}, "RPBE": {"resistivity_uohm_cm": {"295 K": {"along a": 19.6, "along c": 9.54, "mean": 14.5}, "373 K": {"along a": 25.0, "along c": 12.3, "mean": 18.6}, "673 K": {"along a": 46.0, "along c": 23.0, "mean": 34.5}}, "at_295_K": {"mean_free_path_nm": {"along a": 14.2, "along c": 14.5}, "current_weighted_mean_free_path_nm": {"along a": 15.6, "along c": 15.4}}, "on_the_0_K_Fermi_surface": {"electron_phonon_coupling": 0.201, "transport_coupling": {"along a": 0.194, "along c": 0.218}, "log_mean_phonon_meV": 12.5, "squared_plasma_energy_eV2": {"along a": 11.1, "along c": 26.2}}}, "r²SCAN with spin–orbit coupling": {"resistivity_uohm_cm": {"295 K": {"along a": 18.0, "along c": 8.94, "mean": 13.5}, "373 K": {"along a": 23.1, "along c": 11.5, "mean": 17.3}, "673 K": {"along a": 42.3, "along c": 21.5, "mean": 32.0}}, "at_295_K": {"mean_free_path_nm": {"along a": 15.2, "along c": 15.5}, "current_weighted_mean_free_path_nm": {"along a": 16.8, "along c": 16.7}}, "on_the_0_K_Fermi_surface": {"electron_phonon_coupling": 0.195, "transport_coupling": {"along a": 0.191, "along c": 0.216}, "log_mean_phonon_meV": 13.4, "squared_plasma_energy_eV2": {"along a": 11.8, "along c": 27.3}}}}, "mean_resistivity_at_295_K": {"range_across_methods_as_percent_of_their_mean": 15.0, "over_copper's_in_the_same_functional": {"r²SCAN": 7.92, "PBEsol": 7.69, "RPBE": 7.77, "r²SCAN with spin–orbit coupling": 8.13}}, "convergence_in_r²SCAN_at_295_K": {"meshes": {"electrons": [12, 12, 12], "phonons": [3, 3, 3], "scattering": [12, 12, 12]}, "compared_with": "only a scattering mesh of half the divisions", "largest_change_of_the_resistivity_along_an_axis_percent": 1.3}, "run_times": ["r²SCAN relaxation of the crystal, with a search for lower electronic states, in the DFT code (6 atoms): 188 s on 32 vCPUs (Intel Xeon).", "PBEsol relaxation of the crystal, with a search for lower electronic states, in the DFT code (6 atoms): 39 s on 32 vCPUs (AMD EPYC).", "RPBE relaxation of the crystal, with a search for lower electronic states, in the DFT code (6 atoms): 121 s on 32 vCPUs (Intel Xeon).", "r²SCAN phonons and phonon-limited resistivity, in the DFT code, 2 runs (6 atoms): 1,784 to 2,247 s each on 32 vCPUs (Intel Xeon).", "PBEsol phonons and phonon-limited resistivity, in the DFT code, 2 runs (6 atoms): 740 to 1,338 s each on 32 vCPUs (AMD EPYC, AMD EPYC 9755).", "RPBE phonons and phonon-limited resistivity, in the DFT code, 2 runs (6 atoms): 834 to 1,155 s each on 32 vCPUs (AMD EPYC, Intel Xeon).", "r²SCAN with spin–orbit coupling phonons and phonon-limited resistivity, in the DFT code, 2 runs (6 atoms): 7,121 to 10,742 s each on 32 vCPUs (AMD EPYC, Intel Xeon)."]}